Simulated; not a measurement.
{"material": "amorphous Sc₀.₆Mg₀.₄O₁.₃ on 4H-SiC", "family": "amorphous insulators on GaN and silicon carbide", "design": {"channel": "4H-SiC", "host": "Sc", "guest": "Mg", "share": 0.4, "nitrogen": 0}, "what": "one periodic stack of amorphous Sc₀.₆Mg₀.₄O₁.₃ and 4H-SiC(0001), with two interfaces", "formula": "Mg19Sc28C120H24O73Si120", "method": "Quenched from the melt with the learned potential PET-MAD, and partly relaxed in r²SCAN with the channel's inner planes held. The barriers use this stack's line-up, HSE06 edges for the channel, and dielectric-dependent PBE0 edges for the vibrating glass. The channel is two mirrored halves, whose backs are capped with hydrogen and face each other across a gap.", "check_against_measurements": {"summary": "Barriers for holes were compared with 18 photoemission values from three groups, mostly of simple oxides on GaN. A change of insulator within one group's values was 0.63 eV off, against 1.03 eV for predicting no change, but among the metal oxides alone it was hardly better than predicting no change. Barriers for electrons failed the same check (1.6 eV off, no better than no change), and oxynitrides, the interface's own dipole and the other properties are unchecked.", "properties": {"barrier for holes": {"bar": "missed, with an error in a change of 0.63 eV, where 0.5 was allowed and predicting no change gives 1.03", "least_change_taken_as_resolved": "0.65 eV"}}, "failed": {"barrier for electrons": "an error in a change of 1.63 eV, against a bar of 0.50 and 1.60 for predicting no change"}}, "known_limit": "Against 12 measured cases on GaN and SiC, ten of this method's conduction edges were within about 0.8 eV, as often high as low. MgO's was about 3 eV too low, and that of an oxide of Al and Ti 1.5 eV too high. So a change in the barrier for electrons between insulators was no better than predicting none.", "caveats": ["By our own rule, a cell is partly crystallised if its cations' strongest Bragg peak is over half a perfect crystal's. Glassy ones have 0.15 to 0.4 of it, and some lie between.", "The hybrid's gaps of these glasses can miss those of real films by about 2 eV either way. Silica's is 9.9 eV against a measured 8.9 (Afanas'ev and Stesmans, 2000), and MgO's barriers on GaN are 2.3 eV for holes and 0.1 for electrons, against a measured 1.2 and 2.8 (Supardan and colleagues, 2019)."], "quench_ps": 13.8, "partly_crystallised": false, "strongest_bragg_peak_of_the_cations": 0.294, "barriers_ev": {"electrons": 0.931, "holes": 1.984}, "r2scan_gap_at_one_k_point_ev": 2.829, "largest_force_left_ev_angstrom": 0.108, "structure_from_learned_potential": {"lattice_angstrom": [[9.228, 5.328, 0.0], [-9.228, 5.328, 0.0], [0.0, 0.0, 44.103]], "sites_fractional": [["Si", 0.996, 0.4957, 0.6209], ["Si", 0.1647, 0.8302, 0.6215], ["Si", 0.0003, 0.9979, 0.6214], ["Si", 0.1657, 0.3286, 0.6217], ["Si", 0.3316, 0.6645, 0.6209], ["Si", 0.3316, 0.1645, 0.623], ["Si", 0.4987, 0.4969, 0.6221], ["Si", 0.6641, 0.8302, 0.6214], ["Si", 0.4979, 0.996, 0.6217], ["Si", 0.666, 0.3299, 0.6211], ["Si", 0.8322, 0.6626, 0.6214], ["Si", 0.8307, 0.1616, 0.6213], ["C", 0.1641, 0.6634, 0.6073], ["C", 0.3318, 0.9979, 0.6078], ["C", 0.167, 0.1647, 0.6071], ["C", 0.3322, 0.4973, 0.6078], ["C", 0.4981, 0.8307, 0.6069], ["C", 0.4988, 0.3307, 0.608], ["C", 0.6653, 0.6638, 0.6077], ["C", 0.832, 0.9966, 0.6075], ["C", 0.6651, 0.1631, 0.6074], ["C", 0.8312, 0.4963, 0.6067], ["C", 0.9986, 0.8302, 0.6074], ["C", 0.9984, 0.3294, 0.6076], ["Si", 0.1662, 0.6663, 0.5643], ["Si", 0.3329, 0.9998, 0.5647], ["Si", 0.1671, 0.1665, 0.5644], ["Si", 0.3332, 0.4994, 0.5645], ["Si", 0.4996, 0.833, 0.5642], ["Si", 0.4995, 0.3328, 0.5647], ["Si", 0.6663, 0.6661, 0.5645], ["Si", 0.8331, 0.9995, 0.5644], ["Si", 0.6663, 0.166, 0.5643], ["Si", 0.8329, 0.4994, 0.5641], ["Si", 0.9998, 0.8329, 0.5644], ["Si", 0.9997, 0.3325, 0.5644], ["C", 0.1667, 0.5, 0.5501], ["C", 0.3333, 0.8333, 0.5501], ["C", 0.1667, 1.0, 0.5501], ["C", 0.3333, 0.3333, 0.5501], ["C", 0.5, 0.6667, 0.5501], ["C", 0.5, 0.1667, 0.5501], ["C", 0.6667, 0.5, 0.5501], ["C", 0.8333, 0.8333, 0.5501], ["C", 0.6667, 1.0, 0.5501], ["C", 0.8333, 0.3333, 0.5501], ["C", 0.0, 0.6667, 0.5501], ["C", 0.0, 0.1667, 0.5501], ["Si", 0.1667, 0.5, 0.5072], ["Si", 0.3333, 0.8333, 0.5072], ["Si", 0.1667, 1.0, 0.5072], ["Si", 0.3333, 0.3333, 0.5072], ["Si", 0.5, 0.6667, 0.5072], ["Si", 0.5, 0.1667, 0.5072], ["Si", 0.6667, 0.5, 0.5072], ["Si", 0.8333, 0.8333, 0.5072], ["Si", 0.6667, 1.0, 0.5072], ["Si", 0.8333, 0.3333, 0.5072], ["Si", 0.0, 0.6667, 0.5072], ["Si", 0.0, 0.1667, 0.5072], ["C", 0.1667, 0.6667, 0.4929], ["C", 0.3333, 0.0, 0.4929], ["C", 0.1667, 0.1667, 0.4929], ["C", 0.3333, 0.5, 0.4929], ["C", 0.5, 0.8333, 0.4929], ["C", 0.5, 0.3333, 0.4929], ["C", 0.6667, 0.6667, 0.4929], ["C", 0.8333, 0.0, 0.4929], ["C", 0.6667, 0.1667, 0.4929], ["C", 0.8333, 0.5, 0.4929], ["C", 0.0, 0.8333, 0.4929], ["C", 0.0, 0.3333, 0.4929], ["Si", 0.1667, 0.6667, 0.4501], ["Si", 0.3333, 0.0, 0.4501], ["Si", 0.1667, 0.1667, 0.4501], ["Si", 0.3333, 0.5, 0.4501], ["Si", 0.5, 0.8333, 0.4501], ["Si", 0.5, 0.3333, 0.4501], ["Si", 0.6667, 0.6667, 0.4501], ["Si", 0.8333, 0.0, 0.4501], ["Si", 0.6667, 0.1667, 0.4501], ["Si", 0.8333, 0.5, 0.4501], ["Si", 0.0, 0.8333, 0.4501], ["Si", 0.0, 0.3333, 0.4501], ["C", 1.0, 0.5, 0.436], ["C", 0.1667, 0.8333, 0.436], ["C", 0.0, 0.0, 0.436], ["C", 0.1667, 0.3333, 0.436], ["C", 0.3333, 0.6667, 0.436], ["C", 0.3333, 0.1667, 0.436], ["C", 0.5, 0.5, 0.436], ["C", 0.6667, 0.8333, 0.436], ["C", 0.5, 1.0, 0.436], ["C", 0.6667, 0.3333, 0.436], ["C", 0.8333, 0.6667, 0.436], ["C", 0.8333, 0.1667, 0.436], ["Si", 1.0, 0.5, 0.393], ["Si", 0.1667, 0.8333, 0.393], ["Si", 0.0, 0.0, 0.393], ["Si", 0.1667, 0.3333, 0.393], ["Si", 0.3333, 0.6667, 0.393], ["Si", 0.3333, 0.1667, 0.393], ["Si", 0.5, 0.5, 0.393], ["Si", 0.6667, 0.8333, 0.393], ["Si", 0.5, 1.0, 0.393], ["Si", 0.6667, 0.3333, 0.393], ["Si", 0.8333, 0.6667, 0.393], ["Si", 0.8333, 0.1667, 0.393], ["C", 0.1667, 0.6667, 0.3787], ["C", 0.3333, 0.0, 0.3787], ["C", 0.1667, 0.1667, 0.3787], ["C", 0.3333, 0.5, 0.3787], ["C", 0.5, 0.8333, 0.3787], ["C", 0.5, 0.3333, 0.3787], ["C", 0.6667, 0.6667, 0.3787], ["C", 0.8333, 0.0, 0.3787], ["C", 0.6667, 0.1667, 0.3787], ["C", 0.8333, 0.5, 0.3787], ["C", 0.0, 0.8333, 0.3787], ["C", 0.0, 0.3333, 0.3787], ["H", 0.1667, 0.6667, 0.3544], ["H", 0.3333, 0.0, 0.3544], ["H", 0.1667, 0.1667, 0.3544], ["H", 0.3333, 0.5, 0.3544], ["H", 0.5, 0.8333, 0.3544], ["H", 0.5, 0.3333, 0.3544], ["H", 0.6667, 0.6667, 0.3544], ["H", 0.8333, 0.0, 0.3544], ["H", 0.6667, 0.1667, 0.3544], ["H", 0.8333, 0.5, 0.3544], ["H", 0.0, 0.8333, 0.3544], ["H", 0.0, 0.3333, 0.3544], ["Si", 0.0038, 0.5027, 0.9999], ["Si", 0.1684, 0.8368, 0.9992], ["Si", 0.9985, 0.0005, 0.9999], ["Si", 0.1741, 0.3387, 0.9989], ["Si", 0.3378, 0.6721, 0.9995], ["Si", 0.331, 0.1636, 0.9984], ["Si", 0.5024, 0.5044, 0.9999], ["Si", 0.6658, 0.8346, 0.0004], ["Si", 0.5071, 0.005, 0.9983], ["Si", 0.6699, 0.3356, 0.0001], ["Si", 0.8337, 0.6721, 0.0002], ["Si", 0.8378, 0.1715, 0.9995], ["C", 0.1693, 0.6698, 0.0134], ["C", 0.337, 0.0017, 0.013], ["C", 0.1678, 0.1684, 0.0132], ["C", 0.3367, 0.505, 0.0141], ["C", 0.5012, 0.8372, 0.0141], ["C", 0.5001, 0.3334, 0.0129], ["C", 0.6676, 0.669, 0.0148], ["C", 0.8333, 0.0025, 0.0139], ["C", 0.6705, 0.1704, 0.0139], ["C", 0.8359, 0.5034, 0.0134], ["C", 0.002, 0.8356, 0.0144], ["C", 0.0052, 0.3368, 0.0137], ["Si", 0.1672, 0.6673, 0.0568], ["Si", 0.3341, 0.0004, 0.0565], ["Si", 0.1669, 0.167, 0.0566], ["Si", 0.3338, 0.501, 0.057], ["Si", 0.4999, 0.8341, 0.057], ["Si", 0.4997, 0.3329, 0.0566], ["Si", 0.6667, 0.6671, 0.0573], ["Si", 0.8333, 0.0006, 0.0569], ["Si", 0.667, 0.167, 0.0569], ["Si", 0.8338, 0.5005, 0.0569], ["Si", 0.0005, 0.8337, 0.0571], ["Si", 0.0011, 0.3338, 0.0568], ["C", 0.1667, 0.5, 0.0712], ["C", 0.3333, 0.8333, 0.0712], ["C", 0.1667, 1.0, 0.0712], ["C", 0.3333, 0.3333, 0.0712], ["C", 0.5, 0.6667, 0.0712], ["C", 0.5, 0.1667, 0.0712], ["C", 0.6667, 0.5, 0.0712], ["C", 0.8333, 0.8333, 0.0712], ["C", 0.6667, 1.0, 0.0712], ["C", 0.8333, 0.3333, 0.0712], ["C", 0.0, 0.6667, 0.0712], ["C", 0.0, 0.1667, 0.0712], ["Si", 0.1667, 0.5, 0.1142], ["Si", 0.3333, 0.8333, 0.1142], ["Si", 0.1667, 1.0, 0.1142], ["Si", 0.3333, 0.3333, 0.1142], ["Si", 0.5, 0.6667, 0.1142], ["Si", 0.5, 0.1667, 0.1142], ["Si", 0.6667, 0.5, 0.1142], ["Si", 0.8333, 0.8333, 0.1142], ["Si", 0.6667, 1.0, 0.1142], ["Si", 0.8333, 0.3333, 0.1142], ["Si", 0.0, 0.6667, 0.1142], ["Si", 0.0, 0.1667, 0.1142], ["C", 0.1667, 0.6667, 0.1285], ["C", 0.3333, 0.0, 0.1285], ["C", 0.1667, 0.1667, 0.1285], ["C", 0.3333, 0.5, 0.1285], ["C", 0.5, 0.8333, 0.1285], ["C", 0.5, 0.3333, 0.1285], ["C", 0.6667, 0.6667, 0.1285], ["C", 0.8333, 0.0, 0.1285], ["C", 0.6667, 0.1667, 0.1285], ["C", 0.8333, 0.5, 0.1285], ["C", 0.0, 0.8333, 0.1285], ["C", 0.0, 0.3333, 0.1285], ["Si", 0.1667, 0.6667, 0.1713], ["Si", 0.3333, 0.0, 0.1713], ["Si", 0.1667, 0.1667, 0.1713], ["Si", 0.3333, 0.5, 0.1713], ["Si", 0.5, 0.8333, 0.1713], ["Si", 0.5, 0.3333, 0.1713], ["Si", 0.6667, 0.6667, 0.1713], ["Si", 0.8333, 0.0, 0.1713], ["Si", 0.6667, 0.1667, 0.1713], ["Si", 0.8333, 0.5, 0.1713], ["Si", 0.0, 0.8333, 0.1713], ["Si", 0.0, 0.3333, 0.1713], ["C", 1.0, 0.5, 0.1854], ["C", 0.1667, 0.8333, 0.1854], ["C", 0.0, 0.0, 0.1854], ["C", 0.1667, 0.3333, 0.1854], ["C", 0.3333, 0.6667, 0.1854], ["C", 0.3333, 0.1667, 0.1854], ["C", 0.5, 0.5, 0.1854], ["C", 0.6667, 0.8333, 0.1854], ["C", 0.5, 1.0, 0.1854], ["C", 0.6667, 0.3333, 0.1854], ["C", 0.8333, 0.6667, 0.1854], ["C", 0.8333, 0.1667, 0.1854], ["Si", 1.0, 0.5, 0.2284], ["Si", 0.1667, 0.8333, 0.2284], ["Si", 0.0, 0.0, 0.2284], ["Si", 0.1667, 0.3333, 0.2284], ["Si", 0.3333, 0.6667, 0.2284], ["Si", 0.3333, 0.1667, 0.2284], ["Si", 0.5, 0.5, 0.2284], ["Si", 0.6667, 0.8333, 0.2284], ["Si", 0.5, 1.0, 0.2284], ["Si", 0.6667, 0.3333, 0.2284], ["Si", 0.8333, 0.6667, 0.2284], ["Si", 0.8333, 0.1667, 0.2284], ["C", 0.1667, 0.6667, 0.2427], ["C", 0.3333, 0.0, 0.2427], ["C", 0.1667, 0.1667, 0.2427], ["C", 0.3333, 0.5, 0.2427], ["C", 0.5, 0.8333, 0.2427], ["C", 0.5, 0.3333, 0.2427], ["C", 0.6667, 0.6667, 0.2427], ["C", 0.8333, 0.0, 0.2427], ["C", 0.6667, 0.1667, 0.2427], ["C", 0.8333, 0.5, 0.2427], ["C", 0.0, 0.8333, 0.2427], ["C", 0.0, 0.3333, 0.2427], ["H", 0.1667, 0.6667, 0.2669], ["H", 0.3333, 0.0, 0.2669], ["H", 0.1667, 0.1667, 0.2669], ["H", 0.3333, 0.5, 0.2669], ["H", 0.5, 0.8333, 0.2669], ["H", 0.5, 0.3333, 0.2669], ["H", 0.6667, 0.6667, 0.2669], ["H", 0.8333, 0.0, 0.2669], ["H", 0.6667, 0.1667, 0.2669], ["H", 0.8333, 0.5, 0.2669], ["H", 0.0, 0.8333, 0.2669], ["H", 0.0, 0.3333, 0.2669], ["O", 0.0733, 0.1702, 0.8563], ["Sc", 0.1573, 0.4903, 0.6852], ["Sc", 0.0051, 0.8005, 0.8789], ["Sc", 0.8151, 0.3786, 0.815], ["Sc", 0.9955, 0.1471, 0.6879], ["O", 0.4972, 0.9929, 0.659], ["O", 0.7753, 0.6987, 0.8917], ["O", 0.227, 0.96, 0.8924], ["Sc", 0.6491, 0.7816, 0.8727], ["O", 0.459, 0.6099, 0.7741], ["O", 0.1629, 0.3252, 0.6592], ["Mg", 0.4778, 0.9739, 0.7397], ["O", 0.9008, 0.256, 0.9037], ["O", 0.5714, 0.0798, 0.9008], ["Sc", 0.9422, 0.9233, 0.7432], ["Mg", 0.6378, 0.6328, 0.7552], ["Mg", 0.9602, 0.0161, 0.8254], ["O", 0.6383, 0.6369, 0.7122], ["O", 0.8485, 0.1894, 0.9624], ["Sc", 0.818, 0.8344, 0.9354], ["O", 0.9914, 0.9526, 0.9066], ["O", 0.6582, 0.8272, 0.9635], ["O", 0.6343, 0.4709, 0.7801], ["O", 0.326, 0.1566, 0.9606], ["O", 0.1496, 0.6436, 0.7098], ["Mg", 0.4929, 0.3327, 0.9465], ["O", 0.1269, 0.9898, 0.7691], ["O", 0.344, 0.68, 0.9614], ["O", 0.8268, 0.7664, 0.7721], ["O", 0.0066, 0.8344, 0.7119], ["O", 0.8081, 0.3154, 0.7687], ["Sc", 0.098, 0.8159, 0.7916], ["O", 0.652, 0.1443, 0.7116], ["Mg", 0.153, 0.3536, 0.8363], ["O", 0.9451, 0.5863, 0.7961], ["O", 0.3369, 0.3045, 0.7498], ["O", 0.1572, 0.5014, 0.9087], ["O", 0.2436, 0.3, 0.8056], ["Sc", 0.5263, 0.8623, 0.9312], ["Sc", 0.4699, 0.0343, 0.8057], ["Mg", 0.1523, 0.9953, 0.9376], ["O", 0.4847, 0.6395, 0.9022], ["Sc", 0.67, 0.5024, 0.6877], ["Mg", 0.3, 0.6048, 0.7497], ["Mg", 0.357, 0.5218, 0.9379], ["O", 0.5255, 0.3229, 0.7101], ["Sc", 0.5012, 0.6667, 0.6879], ["O", 0.11, 0.6815, 0.8601], ["O", 0.9902, 0.9871, 0.963], ["Sc", 0.8198, 0.3169, 0.6899], ["O", 0.6945, 0.1556, 0.8185], ["O", 0.1194, 0.4228, 0.7638], ["Sc", 0.1781, 0.6907, 0.9339], ["Sc", 0.1382, 0.2472, 0.7687], ["O", 0.6516, 0.8283, 0.6585], ["O", 0.9696, 0.8294, 0.8306], ["O", 0.6187, 0.6723, 0.8314], ["Mg", 0.4919, 0.1525, 0.6846], ["O", 0.3321, 0.1624, 0.6603], ["O", 0.6735, 0.3409, 0.9618], ["O", 0.335, 0.9954, 0.7109], ["O", 0.9321, 0.0843, 0.7833], ["Mg", 0.8499, 0.5323, 0.942], ["Sc", 0.9952, 0.6743, 0.6898], ["Mg", 0.3205, 0.6191, 0.8796], ["Sc", 0.3097, 0.8631, 0.8626], ["O", 0.993, 0.3233, 0.7068], ["O", 0.1855, 0.6935, 0.7697], ["O", 0.5558, 0.9283, 0.7796], ["O", 0.6677, 0.3262, 0.6587], ["O", 0.5309, 0.0137, 0.9611], ["O", 0.826, 0.676, 0.9629], ["Sc", 0.4208, 0.1366, 0.8892], ["Sc", 0.3395, 0.3279, 0.7045], ["O", 0.9896, 0.4909, 0.6584], ["O", 0.4858, 0.828, 0.7111], ["O", 0.8256, 0.1545, 0.6592], ["O", 0.1633, 0.8271, 0.6591], ["O", 0.7432, 0.4777, 0.8433], ["Sc", 0.0021, 0.5119, 0.7535], ["Sc", 0.4763, 0.721, 0.8124], ["O", 0.4975, 0.5001, 0.9628], ["O", 0.1691, 0.8405, 0.9618], ["O", 0.2906, 0.571, 0.8351], ["O", 0.987, 0.4045, 0.8388], ["Mg", 0.3227, 0.8279, 0.6862], ["O", 0.0108, 0.0062, 0.6581], ["Sc", 0.6689, 0.9844, 0.6899], ["O", 0.9996, 0.6559, 0.9115], ["Mg", 0.0284, 0.3439, 0.9402], ["O", 0.4507, 0.0889, 0.8489], ["O", 0.7683, 0.4048, 0.9055], ["O", 0.4735, 0.1273, 0.7667], ["Mg", 0.1631, 0.9908, 0.6853], ["O", 0.0054, 0.5047, 0.9619], ["Mg", 0.4303, 0.4124, 0.7876], ["Sc", 0.7793, 0.644, 0.8114], ["Sc", 0.6609, 0.486, 0.8828], ["O", 0.4956, 0.8455, 0.8514], ["O", 0.7919, 0.9824, 0.8528], ["Mg", 0.134, 0.6066, 0.8194], ["O", 0.8339, 0.0039, 0.7155], ["O", 0.3255, 0.5092, 0.7102], ["O", 0.5011, 0.4988, 0.6598], ["O", 0.1888, 0.3547, 0.9617], ["Mg", 0.6309, 0.3218, 0.7506], ["Sc", 0.7615, 0.1078, 0.7791], ["Mg", 0.3, 0.1006, 0.7452], ["O", 0.718, 0.9263, 0.9096], ["Mg", 0.6458, 0.0545, 0.8592], ["O", 0.4758, 0.3345, 0.9026], ["Sc", 0.9296, 0.0901, 0.8875], ["Sc", 0.9759, 0.4743, 0.8833], ["O", 0.1478, 0.1385, 0.7128], ["Sc", 0.7173, 0.2072, 0.9303], ["O", 0.8354, 0.4914, 0.7134], ["O", 0.832, 0.648, 0.6583], ["O", 0.2738, 0.8602, 0.816], ["O", 0.343, 0.7897, 0.9048], ["O", 0.3288, 0.6644, 0.6585]]}, "structure_after_r2scan": {"lattice_angstrom": [[9.228, 5.328, 0.0], [-9.228, 5.328, 0.0], [0.0, 0.0, 44.103]], "sites_fractional": [["Si", 0.9946, 0.4956, 0.621], ["Si", 0.1635, 0.8302, 0.6215], ["Si", 0.9988, 0.9974, 0.6215], ["Si", 0.1646, 0.3283, 0.6218], ["Si", 0.3301, 0.6645, 0.621], ["Si", 0.3302, 0.1643, 0.623], ["Si", 0.4972, 0.4966, 0.6221], ["Si", 0.6627, 0.8301, 0.6215], ["Si", 0.4965, 0.9958, 0.6218], ["Si", 0.6647, 0.3298, 0.6213], ["Si", 0.8311, 0.6625, 0.6214], ["Si", 0.8291, 0.1614, 0.6214], ["C", 0.163, 0.6633, 0.6074], ["C", 0.3308, 0.9978, 0.6079], ["C", 0.1658, 0.1644, 0.6072], ["C", 0.331, 0.4971, 0.6079], ["C", 0.4968, 0.8305, 0.607], ["C", 0.4977, 0.3306, 0.6081], ["C", 0.6642, 0.6639, 0.6079], ["C", 0.8308, 0.9965, 0.6076], ["C", 0.6639, 0.163, 0.6075], ["C", 0.8301, 0.4962, 0.6067], ["C", 0.9975, 0.8301, 0.6075], ["C", 0.9974, 0.3294, 0.6079], ["Si", 0.1659, 0.6662, 0.5644], ["Si", 0.3328, 0.9997, 0.5648], ["Si", 0.1669, 0.1664, 0.5645], ["Si", 0.333, 0.4993, 0.5646], ["Si", 0.4993, 0.8329, 0.5643], ["Si", 0.4994, 0.3328, 0.5648], ["Si", 0.6662, 0.6661, 0.5647], ["Si", 0.8328, 0.9993, 0.5645], ["Si", 0.6661, 0.1659, 0.5645], ["Si", 0.8327, 0.4992, 0.5642], ["Si", 0.9996, 0.8328, 0.5645], ["Si", 0.9994, 0.3324, 0.5646], ["C", 0.1667, 0.5, 0.5501], ["C", 0.3333, 0.8333, 0.5501], ["C", 0.1667, 1.0, 0.5501], ["C", 0.3333, 0.3333, 0.5501], ["C", 0.5, 0.6667, 0.5501], ["C", 0.5, 0.1667, 0.5501], ["C", 0.6667, 0.5, 0.5501], ["C", 0.8333, 0.8333, 0.5501], ["C", 0.6667, 1.0, 0.5501], ["C", 0.8333, 0.3333, 0.5501], ["C", 0.0, 0.6667, 0.5501], ["C", 0.0, 0.1667, 0.5501], ["Si", 0.1667, 0.5, 0.5072], ["Si", 0.3333, 0.8333, 0.5072], ["Si", 0.1667, 1.0, 0.5072], ["Si", 0.3333, 0.3333, 0.5072], ["Si", 0.5, 0.6667, 0.5072], ["Si", 0.5, 0.1667, 0.5072], ["Si", 0.6667, 0.5, 0.5072], ["Si", 0.8333, 0.8333, 0.5072], ["Si", 0.6667, 1.0, 0.5072], ["Si", 0.8333, 0.3333, 0.5072], ["Si", 0.0, 0.6667, 0.5072], ["Si", 0.0, 0.1667, 0.5072], ["C", 0.1667, 0.6667, 0.4929], ["C", 0.3333, 0.0, 0.4929], ["C", 0.1667, 0.1667, 0.4929], ["C", 0.3333, 0.5, 0.4929], ["C", 0.5, 0.8333, 0.4929], ["C", 0.5, 0.3333, 0.4929], ["C", 0.6667, 0.6667, 0.4929], ["C", 0.8333, 0.0, 0.4929], ["C", 0.6667, 0.1667, 0.4929], ["C", 0.8333, 0.5, 0.4929], ["C", 0.0, 0.8333, 0.4929], ["C", 0.0, 0.3333, 0.4929], ["Si", 0.1667, 0.6667, 0.4501], ["Si", 0.3333, 0.0, 0.4501], ["Si", 0.1667, 0.1667, 0.4501], ["Si", 0.3333, 0.5, 0.4501], ["Si", 0.5, 0.8333, 0.4501], ["Si", 0.5, 0.3333, 0.4501], ["Si", 0.6667, 0.6667, 0.4501], ["Si", 0.8333, 0.0, 0.4501], ["Si", 0.6667, 0.1667, 0.4501], ["Si", 0.8333, 0.5, 0.4501], ["Si", 0.0, 0.8333, 0.4501], ["Si", 0.0, 0.3333, 0.4501], ["C", 1.0, 0.5, 0.436], ["C", 0.1667, 0.8333, 0.436], ["C", 0.0, 0.0, 0.436], ["C", 0.1667, 0.3333, 0.436], ["C", 0.3333, 0.6667, 0.436], ["C", 0.3333, 0.1667, 0.436], ["C", 0.5, 0.5, 0.436], ["C", 0.6667, 0.8333, 0.436], ["C", 0.5, 1.0, 0.436], ["C", 0.6667, 0.3333, 0.436], ["C", 0.8333, 0.6667, 0.436], ["C", 0.8333, 0.1667, 0.436], ["Si", 1.0, 0.5, 0.393], ["Si", 0.1667, 0.8333, 0.393], ["Si", 0.0, 0.0, 0.393], ["Si", 0.1667, 0.3333, 0.393], ["Si", 0.3333, 0.6667, 0.393], ["Si", 0.3333, 0.1667, 0.393], ["Si", 0.5, 0.5, 0.393], ["Si", 0.6667, 0.8333, 0.393], ["Si", 0.5, 1.0, 0.393], ["Si", 0.6667, 0.3333, 0.393], ["Si", 0.8333, 0.6667, 0.393], ["Si", 0.8333, 0.1667, 0.393], ["C", 0.1667, 0.6667, 0.3787], ["C", 0.3333, 0.0, 0.3787], ["C", 0.1667, 0.1667, 0.3787], ["C", 0.3333, 0.5, 0.3787], ["C", 0.5, 0.8333, 0.3787], ["C", 0.5, 0.3333, 0.3787], ["C", 0.6667, 0.6667, 0.3787], ["C", 0.8333, 0.0, 0.3787], ["C", 0.6667, 0.1667, 0.3787], ["C", 0.8333, 0.5, 0.3787], ["C", 0.0, 0.8333, 0.3787], ["C", 0.0, 0.3333, 0.3787], ["H", 0.1667, 0.6667, 0.3544], ["H", 0.3333, 0.0, 0.3544], ["H", 0.1667, 0.1667, 0.3544], ["H", 0.3333, 0.5, 0.3544], ["H", 0.5, 0.8333, 0.3544], ["H", 0.5, 0.3333, 0.3544], ["H", 0.6667, 0.6667, 0.3544], ["H", 0.8333, 0.0, 0.3544], ["H", 0.6667, 0.1667, 0.3544], ["H", 0.8333, 0.5, 0.3544], ["H", 0.0, 0.8333, 0.3544], ["H", 0.0, 0.3333, 0.3544], ["Si", 0.0036, 0.5025, 0.0], ["Si", 0.1683, 0.8368, 0.9995], ["Si", 0.9986, 0.0002, 0.0], ["Si", 0.1738, 0.3382, 0.9992], ["Si", 0.3377, 0.6719, 0.9998], ["Si", 0.3311, 0.1636, 0.9985], ["Si", 0.5021, 0.5042, 0.0], ["Si", 0.666, 0.8342, 0.0005], ["Si", 0.5075, 0.0045, 0.9983], ["Si", 0.6699, 0.3352, 1.0], ["Si", 0.8337, 0.6718, 0.0002], ["Si", 0.838, 0.1714, 0.9996], ["C", 0.1691, 0.6697, 0.0135], ["C", 0.3374, 0.0016, 0.0131], ["C", 0.1678, 0.168, 0.0133], ["C", 0.3367, 0.5048, 0.0143], ["C", 0.5016, 0.837, 0.0142], ["C", 0.5005, 0.3334, 0.0129], ["C", 0.6677, 0.6687, 0.0148], ["C", 0.8335, 0.0023, 0.0139], ["C", 0.6705, 0.1703, 0.0139], ["C", 0.8358, 0.5032, 0.0134], ["C", 0.0018, 0.8354, 0.0145], ["C", 0.0052, 0.3368, 0.0139], ["Si", 0.1671, 0.6671, 0.0567], ["Si", 0.3342, 0.0003, 0.0564], ["Si", 0.1668, 0.1668, 0.0565], ["Si", 0.3338, 0.501, 0.0569], ["Si", 0.5, 0.834, 0.0569], ["Si", 0.4997, 0.3328, 0.0565], ["Si", 0.6666, 0.667, 0.0572], ["Si", 0.8332, 0.0005, 0.0568], ["Si", 0.667, 0.167, 0.0568], ["Si", 0.8337, 0.5005, 0.0568], ["Si", 0.0003, 0.8336, 0.057], ["Si", 0.0011, 0.3338, 0.0568], ["C", 0.1667, 0.5, 0.0712], ["C", 0.3333, 0.8333, 0.0712], ["C", 0.1667, 1.0, 0.0712], ["C", 0.3333, 0.3333, 0.0712], ["C", 0.5, 0.6667, 0.0712], ["C", 0.5, 0.1667, 0.0712], ["C", 0.6667, 0.5, 0.0712], ["C", 0.8333, 0.8333, 0.0712], ["C", 0.6667, 1.0, 0.0712], ["C", 0.8333, 0.3333, 0.0712], ["C", 0.0, 0.6667, 0.0712], ["C", 0.0, 0.1667, 0.0712], ["Si", 0.1667, 0.5, 0.1142], ["Si", 0.3333, 0.8333, 0.1142], ["Si", 0.1667, 1.0, 0.1142], ["Si", 0.3333, 0.3333, 0.1142], ["Si", 0.5, 0.6667, 0.1142], ["Si", 0.5, 0.1667, 0.1142], ["Si", 0.6667, 0.5, 0.1142], ["Si", 0.8333, 0.8333, 0.1142], ["Si", 0.6667, 1.0, 0.1142], ["Si", 0.8333, 0.3333, 0.1142], ["Si", 0.0, 0.6667, 0.1142], ["Si", 0.0, 0.1667, 0.1142], ["C", 0.1667, 0.6667, 0.1285], ["C", 0.3333, 0.0, 0.1285], ["C", 0.1667, 0.1667, 0.1285], ["C", 0.3333, 0.5, 0.1285], ["C", 0.5, 0.8333, 0.1285], ["C", 0.5, 0.3333, 0.1285], ["C", 0.6667, 0.6667, 0.1285], ["C", 0.8333, 0.0, 0.1285], ["C", 0.6667, 0.1667, 0.1285], ["C", 0.8333, 0.5, 0.1285], ["C", 0.0, 0.8333, 0.1285], ["C", 0.0, 0.3333, 0.1285], ["Si", 0.1667, 0.6667, 0.1713], ["Si", 0.3333, 0.0, 0.1713], ["Si", 0.1667, 0.1667, 0.1713], ["Si", 0.3333, 0.5, 0.1713], ["Si", 0.5, 0.8333, 0.1713], ["Si", 0.5, 0.3333, 0.1713], ["Si", 0.6667, 0.6667, 0.1713], ["Si", 0.8333, 0.0, 0.1713], ["Si", 0.6667, 0.1667, 0.1713], ["Si", 0.8333, 0.5, 0.1713], ["Si", 0.0, 0.8333, 0.1713], ["Si", 0.0, 0.3333, 0.1713], ["C", 1.0, 0.5, 0.1854], ["C", 0.1667, 0.8333, 0.1854], ["C", 0.0, 0.0, 0.1854], ["C", 0.1667, 0.3333, 0.1854], ["C", 0.3333, 0.6667, 0.1854], ["C", 0.3333, 0.1667, 0.1854], ["C", 0.5, 0.5, 0.1854], ["C", 0.6667, 0.8333, 0.1854], ["C", 0.5, 1.0, 0.1854], ["C", 0.6667, 0.3333, 0.1854], ["C", 0.8333, 0.6667, 0.1854], ["C", 0.8333, 0.1667, 0.1854], ["Si", 1.0, 0.5, 0.2284], ["Si", 0.1667, 0.8333, 0.2284], ["Si", 0.0, 0.0, 0.2284], ["Si", 0.1667, 0.3333, 0.2284], ["Si", 0.3333, 0.6667, 0.2284], ["Si", 0.3333, 0.1667, 0.2284], ["Si", 0.5, 0.5, 0.2284], ["Si", 0.6667, 0.8333, 0.2284], ["Si", 0.5, 1.0, 0.2284], ["Si", 0.6667, 0.3333, 0.2284], ["Si", 0.8333, 0.6667, 0.2284], ["Si", 0.8333, 0.1667, 0.2284], ["C", 0.1667, 0.6667, 0.2427], ["C", 0.3333, 0.0, 0.2427], ["C", 0.1667, 0.1667, 0.2427], ["C", 0.3333, 0.5, 0.2427], ["C", 0.5, 0.8333, 0.2427], ["C", 0.5, 0.3333, 0.2427], ["C", 0.6667, 0.6667, 0.2427], ["C", 0.8333, 0.0, 0.2427], ["C", 0.6667, 0.1667, 0.2427], ["C", 0.8333, 0.5, 0.2427], ["C", 0.0, 0.8333, 0.2427], ["C", 0.0, 0.3333, 0.2427], ["H", 0.1667, 0.6667, 0.2669], ["H", 0.3333, 0.0, 0.2669], ["H", 0.1667, 0.1667, 0.2669], ["H", 0.3333, 0.5, 0.2669], ["H", 0.5, 0.8333, 0.2669], ["H", 0.5, 0.3333, 0.2669], ["H", 0.6667, 0.6667, 0.2669], ["H", 0.8333, 0.0, 0.2669], ["H", 0.6667, 0.1667, 0.2669], ["H", 0.8333, 0.5, 0.2669], ["H", 0.0, 0.8333, 0.2669], ["H", 0.0, 0.3333, 0.2669], ["O", 0.0754, 0.1726, 0.8558], ["Sc", 0.1543, 0.4904, 0.6851], ["Sc", 0.0062, 0.803, 0.8785], ["Sc", 0.8172, 0.3812, 0.8145], ["Sc", 0.992, 0.1461, 0.6873], ["O", 0.4954, 0.9933, 0.6592], ["O", 0.7771, 0.6993, 0.8915], ["O", 0.2306, 0.9655, 0.8923], ["Sc", 0.6523, 0.7859, 0.8725], ["O", 0.4542, 0.6156, 0.7739], ["O", 0.1614, 0.3249, 0.6595], ["Mg", 0.4738, 0.9769, 0.7394], ["O", 0.9041, 0.2579, 0.9038], ["O", 0.5734, 0.0808, 0.9008], ["Sc", 0.9403, 0.9262, 0.7428], ["Mg", 0.6337, 0.6408, 0.7549], ["Mg", 0.9607, 0.0208, 0.8242], ["O", 0.6356, 0.6383, 0.712], ["O", 0.8498, 0.1907, 0.9627], ["Sc", 0.8195, 0.8355, 0.9357], ["O", 0.9933, 0.9542, 0.9067], ["O", 0.6591, 0.8269, 0.9636], ["O", 0.6293, 0.4774, 0.7794], ["O", 0.3268, 0.1578, 0.9609], ["O", 0.1477, 0.6442, 0.71], ["Mg", 0.4934, 0.3338, 0.9465], ["O", 0.1233, 0.9922, 0.7694], ["O", 0.343, 0.6803, 0.9619], ["O", 0.8214, 0.7735, 0.7725], ["O", 0.0047, 0.834, 0.7123], ["O", 0.8063, 0.3234, 0.7681], ["Sc", 0.0988, 0.8214, 0.7922], ["O", 0.6499, 0.1445, 0.7121], ["Mg", 0.1529, 0.3564, 0.8359], ["O", 0.9446, 0.5912, 0.7961], ["O", 0.332, 0.3071, 0.7485], ["O", 0.1612, 0.5038, 0.9091], ["O", 0.2372, 0.3029, 0.804], ["Sc", 0.528, 0.8612, 0.9309], ["Sc", 0.4715, 0.0407, 0.8052], ["Mg", 0.1538, 0.9964, 0.9378], ["O", 0.4892, 0.6513, 0.9039], ["Sc", 0.6677, 0.5035, 0.6874], ["Mg", 0.2975, 0.613, 0.7488], ["Mg", 0.3563, 0.523, 0.9384], ["O", 0.5225, 0.3236, 0.7098], ["Sc", 0.498, 0.6667, 0.6875], ["O", 0.1126, 0.6857, 0.86], ["O", 0.9906, 0.9871, 0.9632], ["Sc", 0.8177, 0.3174, 0.6899], ["O", 0.6972, 0.1584, 0.8174], ["O", 0.1168, 0.4321, 0.7637], ["Sc", 0.1794, 0.6925, 0.9343], ["Sc", 0.1332, 0.2551, 0.7668], ["O", 0.6494, 0.8288, 0.6587], ["O", 0.9671, 0.8315, 0.8309], ["O", 0.6171, 0.6743, 0.8316], ["Mg", 0.4896, 0.1531, 0.6844], ["O", 0.3296, 0.1626, 0.6604], ["O", 0.674, 0.341, 0.9617], ["O", 0.3319, 0.9968, 0.7109], ["O", 0.9293, 0.0915, 0.7822], ["Mg", 0.8515, 0.5332, 0.9417], ["Sc", 0.9937, 0.6759, 0.6892], ["Mg", 0.3245, 0.6248, 0.88], ["Sc", 0.3118, 0.8679, 0.8627], ["O", 0.9908, 0.3225, 0.7069], ["O", 0.1852, 0.7027, 0.7697], ["O", 0.554, 0.9329, 0.7794], ["O", 0.6659, 0.3262, 0.6589], ["O", 0.5326, 0.0125, 0.9613], ["O", 0.8265, 0.6756, 0.963], ["Sc", 0.425, 0.1407, 0.8891], ["Sc", 0.336, 0.3279, 0.703], ["O", 0.988, 0.4916, 0.6586], ["O", 0.4825, 0.8281, 0.7113], ["O", 0.8229, 0.1543, 0.6594], ["O", 0.1614, 0.8274, 0.6592], ["O", 0.7394, 0.4761, 0.8424], ["Sc", 0.9999, 0.5205, 0.7531], ["Sc", 0.4758, 0.7242, 0.8125], ["O", 0.4966, 0.4998, 0.963], ["O", 0.1681, 0.8403, 0.9622], ["O", 0.2915, 0.5747, 0.8356], ["O", 0.9886, 0.4083, 0.8389], ["Mg", 0.3206, 0.829, 0.686], ["O", 0.0075, 0.0045, 0.6581], ["Sc", 0.6652, 0.9845, 0.6897], ["O", 0.002, 0.6576, 0.9114], ["Mg", 0.0295, 0.345, 0.9405], ["O", 0.458, 0.0939, 0.849], ["O", 0.7725, 0.4065, 0.9051], ["O", 0.4714, 0.1331, 0.7665], ["Mg", 0.1602, 0.9908, 0.685], ["O", 0.0056, 0.5051, 0.9621], ["Mg", 0.4239, 0.4166, 0.786], ["Sc", 0.7762, 0.6459, 0.8109], ["Sc", 0.6649, 0.4872, 0.8823], ["O", 0.4969, 0.8469, 0.852], ["O", 0.7936, 0.985, 0.8527], ["Mg", 0.1344, 0.6095, 0.8194], ["O", 0.8312, 0.0066, 0.7156], ["O", 0.3225, 0.5097, 0.7101], ["O", 0.4982, 0.4983, 0.66], ["O", 0.1884, 0.3544, 0.9621], ["Mg", 0.6277, 0.3283, 0.7503], ["Sc", 0.7588, 0.1137, 0.7766], ["Mg", 0.2953, 0.1027, 0.7449], ["O", 0.7229, 0.9309, 0.9098], ["Mg", 0.6473, 0.0577, 0.8584], ["O", 0.4796, 0.3385, 0.9026], ["Sc", 0.9325, 0.0922, 0.8872], ["Sc", 0.9807, 0.4766, 0.8835], ["O", 0.1434, 0.1377, 0.7127], ["Sc", 0.7193, 0.2071, 0.9303], ["O", 0.8338, 0.4934, 0.713], ["O", 0.8304, 0.6489, 0.6584], ["O", 0.2763, 0.8681, 0.8163], ["O", 0.3421, 0.7934, 0.9052], ["O", 0.3257, 0.664, 0.6586]]}, "definitions": "The barrier for holes is the channel's valence edge less the insulator's, and that for electrons is the insulator's conduction edge less the channel's. By our own rule, the glass's valence edge passes over one filled level for every 20 anions, which in oxides usually puts it 0.2 to 0.7 eV under the highest, and with nitrogen can put it further. Its conduction edge passes over up to as many empty levels that are spread over fewer than ten atoms.", "run_times": ["r²SCAN and HSE06 on the channel's crystal (8 atoms): 8 s on 16 vCPUs (Intel Xeon).", "melt, quench and vibrations of the glass with PET-MAD, 6 runs (115 atoms): 2,374 to 2,617 s each on 4 vCPUs (AMD EPYC).", "r²SCAN relaxation of the glass in the DFT code, 6 runs (115 atoms): 91 to 563 s each on 16 vCPUs (AMD EPYC, Intel Xeon).", "levels of the glass in the DFT code, once with HSE06 and twice with dielectric-dependent PBE0, 6 runs (115 atoms): 310 to 725 s each on 16 vCPUs (AMD EPYC, Intel Xeon).", "melt and quench of the insulator on the channel with PET-MAD, 10 runs (288 atoms): 724 to 2,003 s each on 16 vCPUs (AMD EPYC, Intel Xeon).", "r²SCAN relaxation of the stack in the DFT code, 10 runs (384 atoms): 183 to 628 s each on 16 vCPUs (AMD EPYC, Intel Xeon)."]}